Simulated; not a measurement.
{"formula": "InMoO4", "space_group": "C2/c", "property": "magnetic ground state among collinear orders", "method": {"name": "r²SCAN+U (U = 2.7 eV on Mo)", "program": "dft", "known_error": "On oxides and halides with a U in our tests, it told rightly whether a magnet has a net moment or is an antiferromagnet in 158 of 184, missed measured ordered moments by 0.3 μB on average, and gave an order to 10 of 11 that really have none. Its competing phases and elements may have used one too. Put on one zero, their energies agreed within 0.13 meV per atom in nine of ten, but about one magnetic run in fifty ended in another state."}, "notes": ["The moments are spins alone, and a site's is that within a sphere whose radius is about 0.4 of its atom's shortest bond. That holds only a third to three quarters of a 4d or 5d ion's spin.", "The gap in r²SCAN+U may be too narrow, but a U on Mo or W can also open a gap in a crystal that is really a metal.", "A U can give moments to a compound with one d electron that really has none, as it does the metal SrVO₃, and VO₂, whose ions really pair."], "caution": "Some of these results are doubtful; see the notes after them.", "values": {"magnetic_order": "antiferromagnetic", "kind_of_order_is_decided_in_this_method": true, "net_moment_μB_per_formula_unit": 0.0, "site_moments_μB": {"Mo": [0.5, -0.5]}, "list_of_orders": [{"order": "the ground state's order (spins opposed in none of the Mo–Mo pairs at 3.32 Å, all at 4.15 Å and all at 6.49 Å)", "energy_meV_per_magnetic_atom": -21}, {"order": "spins opposed in all of the Mo–Mo pairs at 3.32 Å, all at 4.15 Å and none at 6.49 Å", "energy_meV_per_magnetic_atom": -20}, {"order": "spins opposed in half of the Mo–Mo pairs at 3.32 Å, all at 4.15 Å and half at 6.49 Å", "energy_meV_per_magnetic_atom": -17.6}, {"order": "spins opposed in none of the Mo–Mo pairs at 3.32 Å, half at 4.15 Å and half at 6.49 Å", "energy_meV_per_magnetic_atom": -12.4}, {"order": "parallel spins", "energy_meV_per_magnetic_atom": 0}]}, "structure": {"cell": {"a": 6.893, "b": 10.992, "c": 4.949, "beta": 132.54}, "sites": [["In", "4e", 0, 0.1381, 0.25], ["Mo", "4e", 0, 0.6011, 0.25], ["O", "8f", 0.1663, 0.2959, 0.6614], ["O", "8f", 0.2427, 0.4642, 0.2308]], "relaxed_in": "r²SCAN+U (U = 2.7 eV on Mo)", "starting_structure": "a calculated one from the Alexandria database"}, "ground_state": {"method": "r²SCAN+U", "program": "dft", "energy_above_hull_meV_per_atom": 42}, "notes_on_the_results": {"notes": ["By their coarse meshes of k-points, the list's energies can be several meV off.", "Another structure of this formula, one from Alexandria in space group Cmmm, lies 33 meV per atom below the crystal.", "Spins are parallel out to 3.33 Å, and opposed in all of the Mo–Mo pairs at 4.15 Å and in none at 4.95 Å. The spins form alternating (100) layers, 2.5 Å apart.", "This is the lowest state found from 11 collinear starts. The list's distances and energies, per Mo, are from rougher runs with fewer k-points, on the structure relaxed from parallel spins. With the two compared states relaxed and with the full k-points, this state lies 22 meV per Mo below parallel spins. The list leaves out further states, from −12.0 up.", "The electrons with a U may settle in several states, and this is the lowest that a search found in this cell.", "A U works against bonds between atoms of Mo or W, and favours moments in their place. In our tests the U stretched the Mo–Mo pairs of four halides 0.6 to 0.7 Å beyond their measured lengths, which r²SCAN alone missed by 0.2 to 0.3. It stretched two other crystals' by 0.2, and left several as they were. In this crystal, atoms of Mo or W have moments, and their polyhedra share edges or faces. Not all such neighbours really bond. But if these do, their moments, their couplings and the gap may be false, and a form with shorter bonds may be more stable. An oxide may also seem much more stable than it is: of 36 with such moments, the U lowered the energy above the hull in 28, and by over 100 meV per atom in 11."]}}